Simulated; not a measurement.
{"formula": "Ga2S3", "space_group": "Cm", "property": "piezoelectric response", "method": {"name": "r²SCAN+rVV10, from the Berry phases and stresses of strained cells, the Born charges and the vibrations at Γ, at 0 K, with the response to a field in r²SCAN", "program": "dft", "known_error": "In our tests of r²SCAN on three crystals like wurtzite, d₃₃ was 2 to 20% from the measured one, and a soft crystal's coefficients, or those whose electrons' and atoms' parts largely cancel, can be much further off."}, "notes": ["The coefficients are the independent ones of one domain, in Voigt's notation, with x along a and y in the plane of a and b. e is for a held strain, and d for a free crystal. Both change sign in the inverted crystal.", "The remaining notes are on the crystal's structure and ground state.", "The gap in r²SCAN+rVV10 is typically 20 to 30% too narrow, by our tests."], "caution": "The crystal's structure or ground state is in some doubt; see the notes after the results.", "structure": {"cell": {"a": 15.758, "b": 3.666, "c": 8.907, "beta": 114.42}, "sites": [["Ga", "2a", 0, 0, 0], ["Ga", "2a", 0.0603, 0, 0.418], ["Ga", "2a", 0.296, 0, 0.6751], ["Ga", "2a", 0.6419, 0, 0.8133], ["S", "2a", 0.1999, 0, 0.4146], ["S", "2a", 0.2399, 0, 0.8783], ["S", "2a", 0.5289, 0, 0.5553], ["S", "2a", 0.5967, 0, 0.0264], ["S", "2a", 0.8942, 0, 0.7275], ["S", "2a", 0.9368, 0, 0.1767]], "relaxed_in": "r²SCAN+rVV10", "starting_structure": "a calculated one from the Alexandria database"}, "values": {"largest_longitudinal_e_C_per_m2": 0.36, "largest_longitudinal_d_pC_per_N": 7.5, "largest_shear_d_pC_per_N": 14.8, "size_of_hydrostatic_d_pC_per_N": 2.9, "largest_longitudinal_g_mV_m_per_N": 113, "largest_thickness_coupling_k2_percent": 3.2, "largest_shear_thickness_coupling_k2_percent": 4.2, "largest_clamped_film_e31f_C_per_m2": 0.23, "largest_harvesting_figure_GPa": 0.86, "e_C_per_m2": {"e11": 0.1, "e12": -0.06, "e13": -0.12, "e15": -0.05, "e24": -0.02, "e26": -0.1, "e31": -0.03, "e32": -0.02, "e33": -0.2, "e35": -0.23}, "d_pC_per_N": {"d11": 6.5, "d12": -1.4, "d13": -3.6, "d15": -1.6, "d24": -1.3, "d26": -3.8, "d31": -0.8, "d32": -0.2, "d33": -1.4, "d35": -14.8}, "elastic_constants_GPa": {"C11": 29.1, "C12": 18.6, "C13": 18.3, "C22": 107, "C23": 10.7, "C33": 60.0, "C44": 14.9, "C55": 14.7, "C66": 27.6, "C15": -1.7, "C25": -2.4, "C35": 6.4, "C46": -0.8}}, "ground_state": {"method": "r²SCAN+rVV10", "program": "dft", "energy_above_hull_meV_per_atom": 21, "magnetic_order": "none"}, "notes_on_the_results": {"notes": ["The longitudinal e is largest in size along (x, y, z) = (0.46, 0.00, 0.89), at −0.36 C/m². Of that, +0.39 comes from the electrons with the atoms held, and −0.75 from the atoms' shifts, to which the vibration at 354 cm⁻¹ (76% S and 24% Ga, by kinetic energy) gives −0.52.", "A plate's most nearly longitudinal thickness vibration has a coupling k² of up to 3.2%, with the plate's normal along (x, y, z) = (0.53, 0.00, 0.85). Along it, the static permittivity with the cell held is 7.1, and the stiffness against stretching is 60 GPa. A shear thickness vibration's k² is up to 4.2%, with the normal along (x, y, z) = (−0.04, 0.00, 1.00). Its motion is along (x, y, z) = (0.99, 0.00, −0.12), with an e of 0.20 C/m² in size and a stiffness at zero field of 14.3 GPa. The static permittivity along that normal is 7.0.", "In a film that its substrate holds in the plane, the transverse coefficient e₃₁,f, which is the charge on its faces for a stretch in the plane, is up to 0.23 C/m² in size, with the film's normal along (x, y, z) = (0.58, 0.00, 0.81). With that normal, e₃₁,f is +0.23 C/m² for a stretch along (x, y, z) = (0.81, 0.00, −0.58), against +0.01 for one across that. Of the +0.23, −0.26 comes from the electrons with the atoms held, and +0.49 from the atoms' shifts. The harvesting figure e₃₁,f²/ε is up to 0.86 GPa, with the normal along (x, y, z) = (−0.68, 0.00, 0.73), where the film's relative permittivity is 6.7.", "In size, the largest longitudinal d is 7.5 pC/N, along (x, y, z) = (0.50, 0.00, 0.87). The largest voltage coefficient g of a plate with electrodes on its faces, which is d over the free crystal's permittivity, both along its normal, is 113 mV m/N, along (x, y, z) = (0.50, 0.00, 0.87). The largest shear coefficient of any cut is 14.8 pC/N in size, with the field along (x, y, z) = (0.00, 0.00, 1.00), and the shear in a plane that contains the field. The hydrostatic coefficient, which is the polarisation that an equal pressure on all sides gives, is 2.9 pC/N in size.", "The remaining notes are on the crystal's structure and ground state.", "The crystal lies 21 meV per atom above another structure of this formula, a measured one (COD 8101056) in space group Cc."]}, "run_times": {"this_property": ["r²SCAN+rVV10 finite-difference Γ-point phonons with their ground state (10 atoms, 81 k-points): 88 s on 16 vCPUs (AMD EPYC).", "r²SCAN DFPT permittivity and Born charges with their ground state (10 atoms, 81 k-points, further k-points of its own for the field's response): 31 s on 16 vCPUs (AMD EPYC).", "r²SCAN+rVV10 single point with Berry-phase polarisation, 9 runs (10 atoms, 324 k-points): 10 to 40 s each on 16 vCPUs, summing to 2.6 min.", "Together these used 74 vCPU-minutes."]}}